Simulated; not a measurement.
{"formula": "ZnMnO3", "space_group": "C2/m", "property": "Bader charges", "method": {"name": "r²SCAN+U (U = 1.7 eV on Mn), with Bader's analysis of the density", "program": "our DFT code", "known_error": "In our tests on over 100 crystals, our DFT code's and VASP's mean charges of an element differed by 0.01 e in the median, and by about 0.3 e at most, in perchlorates, where our DFT code's match a calculation with all the electrons."}, "notes": ["A Bader charge is not an oxidation state: in a salt it's usually smaller, and in an alloy it also counts how the atoms share the space.", "Our own script averages the atoms' charges, and gives any maximum of the density on a bond between two like atoms of a non-metal or metalloid to those atoms.", "The remaining notes are on the crystal's structure and ground state.", "In our tests on oxides, the gap in r²SCAN with a U missed measured ones by 0.5 eV on average, and was about as often too wide as too narrow.", "r²SCAN+U can choose the wrong magnetic order, or give one to a crystal that really has none."], "values": {"mean_charges_e": {"Zn": 1.39, "Mn": 2.0, "O": -1.13}, "mean_basin_volumes_Å3": {"Zn": 8.5, "Mn": 6.7, "O": 12.0}}, "structure": {"cell": {"a": 4.831, "b": 8.931, "c": 4.918, "beta": 105.41}, "sites": [["Zn", "4g", 0, 0.1464, 0], ["Mn", "4h", 0, 0.3407, 0.5], ["O", "4i", 0.29, 0, 0.2765], ["O", "8j", 0.2439, 0.196, 0.7292]], "relaxed_in": "r²SCAN+U (U = 1.7 eV on Mn)", "starting_structure": "a calculated one from the Alexandria database"}, "ground_state": {"method": "r²SCAN+U", "program": "our DFT code", "energy_above_hull_meV_per_atom": 97, "magnetic_order": "antiferromagnetic"}, "notes_on_the_results": {"notes": ["The remaining notes are on the crystal's structure and ground state.", "Another structure of this formula, one from the Materials Project in space group R-3, lies 90 meV per atom below the crystal."]}, "run_times": {"this_property": ["Our DFT code, r²SCAN+U single point with Bader charges (20 atoms, 256 k-points, spin-polarised): 40 s on 16 vCPUs (Intel Xeon)."]}}